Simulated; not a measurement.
{"formula": "Pt3Sn4", "space_group": "R-3m", "property": "orbital make-up of the electronic states", "method": {"name": "r²SCAN, with Löwdin's projections of the states", "program": "our DFT code", "known_error": "In our tests on 61 crystals, our DFT code and VASP agreed within 0.05 eV on a centre and 1 point on a share nine times in ten, but another choice of orbitals often changes a share by 10 to 60% of itself, and typically moves a centre by 0.1 eV, or by 0.3 for an early metal's d and 0.7 for a metal's p."}, "notes": ["Our DFT code projects the states on free atoms' orbitals, made orthogonal by Löwdin's method, and our own script averages over energy, so counts and shares are approximate.", "A shell's centre is the mean energy of the middle 80% of its filled states, over all its element's atoms, and its marks are the means around their 10% and 90% points. Its count includes its share of the bonds, so a formally empty shell has one too.", "Energies are from the Fermi level, and states are counted down to −12 eV, or −17 for Sn 5s and Sn 5p. A shell may have gaps between its marks, so its centre is a mean and needn't be a level. Weight in a distant band can pull a mark far out, and the centre too.", "Densities of states are of both spins, and are converged to about 5%, except beside narrow peaks and in dips. Those at the Fermi level are averaged over about 0.1 eV, so beside a steep edge they take in its tail.", "The rest of the states lies in shells that aren't named, such as most elements' outer s, or in no orbital, as between the atoms. Most metals' empty p shells aren't projected on, so their neighbours' counts and shares take in part of that weight.", "These states are calculated without spin–orbit coupling, which would split Pt 5d and Sn 5p."], "values": {"filled_shells": {"Pt 5d": {"electrons_per_atom": 9.0, "centre_eV": -3.83, "lower_mark_eV": -5.8, "upper_mark_eV": -2.0}, "Sn 5s": {"electrons_per_atom": 1.5, "centre_eV": -7.61, "lower_mark_eV": -10.3, "upper_mark_eV": -1.9}, "Sn 5p": {"electrons_per_atom": 2.5, "centre_eV": -3.91, "lower_mark_eV": -8.0, "upper_mark_eV": -0.8}}, "states_at_the_fermi_level_per_eV_per_atom": 0.31, "mean_states_per_eV_per_atom_in_ranges_from_the_fermi_level": {"−1.5 to 0 eV": 0.4, "−0.3 to 0 eV": 0.32, "0 to 0.3 eV": 0.31, "0 to 1.5 eV": 0.34}, "shares_at_the_fermi_level_percent": {"Sn 5p": 50, "Pt 5d": 27, "Sn 5s": 14, "the rest": 8}, "states_at_the_fermi_level_per_eV_per_atom_of_its_element": {"Pt 5d": 0.2, "Sn 5s": 0.078, "Sn 5p": 0.27}}, "structure": {"cell": {"a": 4.296, "c": 27.932}, "sites": [["Pt", "3a", 0, 0, 0], ["Pt", "6c", 0, 0, 0.0985], ["Sn", "6c", 0, 0, 0.1999], ["Sn", "6c", 0, 0, 0.3799]], "relaxed_in": "r²SCAN", "starting_structure": "a calculated one from the Alexandria database"}, "ground_state": {"method": "r²SCAN", "program": "our DFT code", "energy_above_hull_meV_per_atom": 14, "magnetic_order": "none"}, "notes_on_the_results": {"notes": ["Within 1.5 eV of the Fermi level the density of states, per eV and atom and averaged over about 0.1 eV, is highest (0.62) at −1.40 eV. Within 1.5 eV of the Fermi level it is lowest (0.29) at +0.40 eV."]}, "run_times": {"this_property": ["Our DFT code, r²SCAN single point with density of states (7 atoms, 10×10×10 k-mesh, 18×18×18 k-mesh for the density of states): 24 s on 16 vCPUs (AMD EPYC)."]}}